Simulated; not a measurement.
{"formula": "HgSe", "space_group": "P6_3mc", "property": "plasma frequency and Fermi velocity", "method": {"name": "r²SCAN+rVV10", "program": "The DFT code and BoltzTraP2 26.3.1", "known_error": "In our tests on 28 metals, its plasma frequencies missed the measured ones by 13% in the median and were mostly too high, most of all in the magnets Fe and FeSn, at 1.7 and 2.6 times the measured."}, "caution": "Some of these results are doubtful; see the notes after them.", "structure": {"cell": {"a": 4.343, "c": 7.109}, "sites": [["Hg", "2b", "1/3", "2/3", 0], ["Se", "2b", "1/3", "2/3", 0.3753]], "relaxed_in": "r²SCAN+rVV10", "starting_structure": "a calculated one from the Open Quantum Materials Database"}, "values": {"plasma_frequency_eV": null, "rms_fermi_velocity_1e5_m_per_s": null, "resistivity_times_mean_free_path_1e-16_ohm_m2": null}, "ground_state": {"method": "r²SCAN+rVV10", "program": "dft", "energy_above_hull_meV_per_atom": 29, "magnetic_order": "none"}, "notes_on_the_results": {"notes": ["BoltzTraP2 interpolated the bands from 12792 irreducible k-points. The sums over the Fermi surface are at 300 K, without spin–orbit coupling. The plasma frequency is Drude's, unscreened. All electrons are taken to have one mean free path λ, which isn't calculated. Correlations that make electrons heavier are left out. The figures below failed a check, so they are only a guide, and aren't given as values.", "The plasma frequency is 0.23 eV in the ab plane and 0.19 along c, with a root mean square of 0.22. The root-mean-square velocity is 3.28 × 10⁵ m/s. On their own k-mesh, these sums have 0.005 states per eV and atom at the Fermi level.", "The resistivity times λ is 4000 × 10⁻¹⁶ Ω m² in the ab plane and 6000 along c, with a harmonic mean of 4500. A product of over 999 isn't given as a value, since it is only rough, and the k-mesh's noise can make it far too low.", "With under 0.02 states per eV and atom at the Fermi level the sums are unsure, since the k-meshes may miss or misjudge such small pockets of carriers. The valence and conduction bands overlap by next to nothing, if at all, so the number of carriers depends strongly on the temperature.", "A plasma frequency under 0.2 eV may be mostly the k-mesh's noise.", "The remaining notes are on the crystal's structure and ground state.", "The crystal lies 29 meV per atom above another structure of this formula, one from the Materials Project in space group P3_221.", "The ground state's bands, in r²SCAN+rVV10, touch or overlap only slightly, and that functional can close a real gap."]}, "run_times": {"this_property": ["r²SCAN+rVV10 single point with band energies, 2 runs (4 atoms, 486 k-points): 16 s (bands at 64 k-points) and 23 s (bands at 162 k-points) on 4 vCPUs (AMD EPYC).", "r²SCAN+rVV10 single point with band energies, 15 runs (4 atoms, 486 k-points): from 8 s (bands at 320 k-points) to 44 s (bands at 3,198 k-points) on 16 vCPUs (AMD EPYC), summing to 5.8 min.", "BoltzTraP2, band interpolation and Boltzmann transport, 5 runs (4 atoms, 3 bands): from 2 s (64 irreducible k-points) to 61 s (2,366 irreducible k-points) on 4 vCPUs (AMD EPYC), summing to 79 s.", "BoltzTraP2, band interpolation and Boltzmann transport, 2 runs (4 atoms, 3 bands): 3.7 min (6,289 irreducible k-points) and 18 min (12,792 irreducible k-points) on 32 vCPUs (Intel Xeon).", "Together these used 13 vCPU-hours."]}}